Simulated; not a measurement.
{"formula": "Ba2PdCuSb2", "space_group": "P-6m2", "property": "Bader charges", "method": {"name": "r²SCAN+rVV10, with Bader's analysis of the density", "program": "our DFT code", "known_error": "In our tests on over 100 crystals, our DFT code's and VASP's mean charges of an element differed by 0.01 e in the median, and by about 0.3 e at most, in perchlorates, where our DFT code's match a calculation with all the electrons."}, "notes": ["Sites are numbered by element in the order of the structure's list, and are given only where an element's atoms differ by 0.05 e or more.", "A Bader charge is not an oxidation state: in a salt it's usually smaller, and in an alloy it also counts how the atoms share the space.", "Our own script averages the atoms' charges, and gives any maximum of the density on a bond between two like atoms of a non-metal or metalloid to those atoms.", "Electrons between the atoms, as in an electride, count as an atom's unless the density has a maximum there.", "The values leave out spin–orbit coupling."], "structure": {"cell": {"a": 4.568, "c": 9.72}, "sites": [["Ba", "2g", 0, 0, 0.2462], ["Pd", "1c", "1/3", "2/3", 0], ["Cu", "1f", "2/3", "1/3", 0.5], ["Sb", "1d", "1/3", "2/3", 0.5], ["Sb", "1e", "2/3", "1/3", 0]], "relaxed_in": "r²SCAN+rVV10", "starting_structure": "a calculated one from the Open Quantum Materials Database"}, "values": {"mean_charges_e": {"Ba": 1.31, "Pd": -0.74, "Cu": -0.22, "Sb": -0.83}, "charges_of_unlike_sites_e": {"Sb1": -1.02, "Sb2": -0.65}, "mean_basin_volumes_Å3": {"Ba": 28.0, "Pd": 26.4, "Cu": 21.1, "Sb": 36.0}}, "ground_state": {"method": "r²SCAN+rVV10", "program": "our DFT code", "energy_above_hull_meV_per_atom": 0, "magnetic_order": "none"}, "run_times": {"this_property": ["Our DFT code, r²SCAN+rVV10 single point with Bader charges (6 atoms, 605 k-points): 28 s on 4 vCPUs (AMD EPYC)."]}}